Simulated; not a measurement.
{"reaction": "[Zr(OH)₄(H₂O)₂] + C₇H₅NO₄ ⇌ [Zr(C₇H₃NO₄)(OH)₂(H₂O)₂] + 2 H₂O", "what": "Exchange of hydroxide, oxide or water for C₇H₅NO₄, to give Zr(IV) with 1 × dipicolinate, at a net charge of 0", "ligand": {"name": "dipicolinate", "as_a_neutral_molecule": "C₇H₅NO₄", "SMILES_without_its_movable_protons,_and_with_its_donors_numbered": "[n:1]1c(C([O-:4])=[O:5])cccc1C([O-:2])=[O:3]"}, "about": "An equilibrium in water at 25 °C and infinite dilution, of the sort that decides what wet etches, cleans and polishes dissolve and keep in solution. A complex here has one central atom, and is given in its lowest form found, with whatever number of bound waters that has. Ions and ligands are crossed to fill series, so many of these species would really precipitate, polymerise or react further, or form too slowly to be seen, and none of that is considered.", "series": ["Exchange of hydroxide, oxide or water for C₇H₅NO₄, to give M(IV) with 1 × dipicolinate, at a net charge of 0", "Exchange of hydroxide, oxide or water for L, with a charge of 0, to give Zr(IV) with 1 × L, at a net charge of 0", "Exchange of hydroxide, oxide or water for C₇H₅NO₄, to give Zr(IV) with n × dipicolinate, at a net charge of 0", "Exchange of hydroxide, oxide or water for C₇H₅NO₄, to give Zr(IV) with 1 × dipicolinate, at a net charge of q"], "method": {"solvent": "There are two models of the water, both inside a continuum. The fuller one gives each solute 12 explicit outer waters, beyond any that are bound to its centre. The other has no outer waters. The continuum has no hydrogen bonds, and hydrates small or highly charged ions too weakly, so without outer waters a reaction that neutralises charge is often too favourable by many powers of ten.", "structures": "The learned potential OrbMol-v2, with a cheap continuum and corrections from DFT, searched the number of bound waters, the donors, the protons' places, the shape and the conformation. The lowest forms were then relaxed in B3LYP-D4 by PySCF, in C-PCM water with SMD's radii, with def2-SVP on H to F, def2-TZVP on heavier atoms (less the main groups' f functions), and diffuse functions on N, chalcogens and halogens. They were ranked by their free energy in ωB97M-V, the main method, less 8 kJ/mol for each bound water, which is our estimate of its gain from outer waters. The lowest was given outer waters, as were any close second and any likely form with one or two more bound waters, which may last only among outer ones. The lowest of those was then taken, by that method and the potential's vibrations, or by DFT's own where those were in doubt. It's used in every method. The model with no outer waters uses the form from which that cluster was begun, which needn't be its own lowest. Except under its clusters, a species is described below as it is with no outer waters.", "outer_waters": "The learned potential searched about 250 arrangements of the outer waters on that form, and B3LYP-D4 relaxed the whole of the likeliest cluster in which the solute keeps its protons and ligands. Its vibrations are from one-sided differences of DFT's forces, less the potential's estimate of their anharmonic error. A solute X has the chemical potential of X(H₂O)₁₂, less that of (H₂O)₁₂ at a twelfth of the liquid's concentration. One minimum so stands for the liquid's many arrangements. Bound waters may come off as it relaxes, which leaves more than 12 outer ones, and those further ones are subtracted at water's own chemical potential. The solute's conformation isn't searched again among the waters, so it may keep an inner hydrogen bond that they would really open. A free ligand, or an ion with only water's ligands, usually has the mean of two or three independent searches. Any CCSD(T) value with outer waters is ωB97M-V's, plus what CCSD(T) changes in the reaction without them, in which each proton is for this counted as H₃O⁺ less H₂O. There is none if a species has another form among the waters.", "free_energies": "All methods share the terms for nuclear motion: a rigid rotor with B3LYP-D4's unscaled harmonic vibrations, from differences of its forces, with Grimme's free-rotor entropy for modes under about 100 cm⁻¹. Small imaginary wavenumbers, which waters' nearly free turns often give, count as real. The terms include the spin's multiplicity and the symmetry number, which for a complex and its clusters is that of its donors on the nearest ideal polyhedron, halved if it's chiral and its ligand isn't. A linear complex has the whole molecule's, if that is larger. Other forms, conformers and orbital degeneracy aren't counted. Solutes are at 1 mol/L, and water is the pure liquid.", "stand_ins": "So it searched again, with a closed-shell element standing in for the centre, for the outer waters of [Zr(OH)₄(H₂O)₂], and for the outer waters of [Zr(C₇H₃NO₄)(OH)₂(H₂O)₂]. DFT relaxed both results with the real element, and the second was taken if it was clearly lower or a new form.", "energies": "Final energies are single points by PySCF, in the def2-TZVPD basis with density fitting, in SMD's continuum of water at 25 °C, with SMD18's radii for Br and I and at least 2 Å for each metal. Elements past Kr have def2's scalar-relativistic core potentials, and there is no other relativity, no spin–orbit coupling and no counterpoise correction. The second continuum is C-PCM, with 1.2 times the van der Waals radii (1.32 Å for H, and at least 2.4 Å for metals) and no surface tensions. The values in a vacuum are on the same structures. There most ions with two or more negative charges don't bind their last electrons, which only the basis holds in. ", "water": "With outer waters, a water molecule's chemical potential is the step from (H₂O)₁₂ to (H₂O)₁₃, by the means of about 16 searches of each. Without them, it's that of one molecule in the continuum, at 55.34 mol/L.", "properties": "Charges, spins and Wiberg's bond orders are of ωB97M-V's orbitals in SMD, in intrinsic atomic orbitals that are built on the free atoms' Hartree–Fock orbitals. The frontier levels are that calculation's too, where the lowest empty one is often a diffuse state, and the dipole is about the centre of mass.", "tests": "Of 464 species that were searched again with twice the starts, 13 came out over 14 kJ/mol lower with outer waters, which is 2.5 powers of ten in a constant, and 13 as much higher. The largest fall was 25 kJ/mol. Of 925 searches of outer waters on ions that had several, 1 ended over 25 kJ/mol above their middle one, or the lower of two. Such a stray is left out, but wouldn't be noticed in a complex with a ligand, which nearly always has only one. In 189 reactions with no outer waters, ωB97M-V/def2-QZVPPD was 2.9 kJ/mol from the main method on average (4.2% of their free energies' mean size). In 189 reactions with no outer waters, ωB97M-V by Psi4 was 0.9 kJ/mol from the main method on average (1.3% of their free energies' mean size).", "runs": "The runs below include those on rival forms, whose warnings needn't apply to the forms that are used."}, "results": [{"model": "with 12 outer waters", "equation": "[Zr(OH)₄(H₂O)₂] + C₇H₅NO₄ ⇌ [Zr(C₇H₃NO₄)(OH)₂(H₂O)₂] + 2 H₂O", "known_error": "We found too few measured constants of this sort to check it. As a rough guide, this is the check of our binding constants. Against 553 binding constants that were measured, or follow from measured constants, ωB97M-V's values with 12 outer waters were 2.5 powers of ten off on average (50% of their mean size), with a mean error of +1.8.", "scatter": "Independent searches of one solute's outer waters scatter by about 6 kJ/mol, which here is a standard deviation of about 1.3 in the value.", "log₁₀ K of exchange": {"ωB97M-V": 18.0, "PBE0-D3(BJ)": 17.9, "r²SCAN-D4": 16.7}, "agreement": "The 3 methods agree in sign, and span 1.3, or 7% of ωB97M-V's value. They share the structures and the model of the water, whose errors aren't in that spread."}, {"model": "with no outer waters", "equation": "[Zr(OH)₄(H₂O)₂] + C₇H₅NO₄ ⇌ [Zr(C₇H₃NO₄)(OH)₂(H₂O)₂] + 2 H₂O", "known_error": "We found too few measured constants of this sort to check it. As a rough guide, this is the check of our binding constants. Against 553 binding constants that were measured, or follow from measured constants, ωB97M-V's values with no outer waters were 9.3 powers of ten off on average (185% of their mean size), with a mean error of +9.3.", "log₁₀ K of exchange": {"ωB97M-V": 18.7, "PBE0-D3(BJ)": 18.5, "r²SCAN-D4": 18.0, "LC-ωPBE-D3(BJ)": 19.8}, "agreement": "The 4 methods agree in sign, and span 1.8, or 10% of ωB97M-V's value. They share the structures and the model of the water, whose errors aren't in that spread.", "in_another_continuum": {"ωB97M-V in C-PCM": 18.4}}], "free_energy's_parts_kJ_per_mol": {"ωB97M-V energy in a vacuum": -104.0, "ωB97M-V SMD solvation": -6.3, "B3LYP-D4 nuclear motion, with spin and symmetry": 3.6, "total with no outer waters": -106.8, "ωB97M-V change to the model with outer waters": 3.8, "total with 12 outer waters": -103.0}, "species": [{"species": "[Zr(OH)₄(H₂O)₂]", "spin": "singlet", "coordination_number": 6, "shape": "distorted octahedral", "opposite_each_other": ["H₂O and OH", "H₂O and OH", "OH and OH"], "bonds_to_the_centre": [{"donor": "OH", "B3LYP-D4_lengths_Å": [2.015, 2.015, 2.033, 2.061], "ωB97M-V_bond_orders": [0.83, 0.83, 0.79, 0.7]}, {"donor": "H₂O", "B3LYP-D4_lengths_Å": [2.362, 2.386], "ωB97M-V_bond_orders": [0.27, 0.25]}], "ωB97M-V_charges_e": {"Zr": 1.71, "H₂O, on average": 0.15, "OH, on average": -0.51}, "most_positive_proton": {"on": "O", "ωB97M-V_charge_e": 0.434, "B3LYP-D4_bond_length_Å": 0.97}, "ωB97M-V_levels_eV": {"highest filled": -10.62, "lowest empty": 0.563}, "ωB97M-V_dipole_D": 12.21, "ωB97M-V_SMD_solvation_energy_kJ_per_mol": -176.8, "B3LYP-D4_zero_point_energy_kJ_per_mol": 250.1, "symmetry_number": 2, "searched": {"relaxations by the learned potential": 264, "constitutions ranked by DFT": 14, "forms that DFT began to relax": 6}, "other_forms": [{"form": "[Zr(OH)₄(H₂O)]", "spin": "singlet", "shape": "trigonal bipyramidal", "donors": {"OH": 4, "H₂O": 1}, "free_energy_above_it_with_no_outer_waters_kJ_per_mol": {"ωB97M-V": 7.4, "PBE0-D3(BJ)": 0.7, "r²SCAN-D4": 7.3, "LC-ωPBE-D3(BJ)": 3.1}}, {"form": "[Zr(OH)₄(H₂O)₃]", "spin": "singlet", "shape": "capped octahedral", "donors": {"H₂O": 3, "OH": 4}, "free_energy_above_it_with_no_outer_waters_kJ_per_mol": {"ωB97M-V": 27.1, "PBE0-D3(BJ)": 32.0, "r²SCAN-D4": 24.3, "LC-ωPBE-D3(BJ)": 34.2}}], "its_clusters_with_outer_waters": [{"hydrogen_bonds_given_to_the_outer_waters": 7, "hydrogen_bonds_taken_from_them": 5, "ωB97M-V_charge_on_them_e": 0.01, "B3LYP-D4_bonds_to_the_centre_Å": {"OH": [2.018, 2.043, 2.054, 2.1], "H₂O": [2.294, 2.315]}, "ωB97M-V_chemical_potential_less_that_with_no_outer_waters_kJ_per_mol": -18.4}, {"hydrogen_bonds_given_to_the_outer_waters": 7, "hydrogen_bonds_taken_from_them": 4, "ωB97M-V_charge_on_them_e": 0.1, "B3LYP-D4_bonds_to_the_centre_Å": {"OH": [2.018, 2.028, 2.04, 2.074], "H₂O": [2.307, 2.366]}, "ωB97M-V_chemical_potential_less_that_with_no_outer_waters_kJ_per_mol": -4.7}, {"hydrogen_bonds_given_to_the_outer_waters": 8, "hydrogen_bonds_taken_from_them": 7, "ωB97M-V_charge_on_them_e": -0.05, "B3LYP-D4_bonds_to_the_centre_Å": {"OH": [2.003, 2.031, 2.077, 2.115], "H₂O": [2.304, 2.339]}, "ωB97M-V_chemical_potential_less_that_with_no_outer_waters_kJ_per_mol": -9.5}]}, {"species": "C₇H₅NO₄", "spin": "singlet", "the_ligands'_movable_protons_are_on": {"carboxyl O": 2}, "most_positive_proton": {"on": "O", "ωB97M-V_charge_e": 0.436, "B3LYP-D4_bond_length_Å": 0.976}, "ωB97M-V_most_negative_donor's_charge_e": -0.59, "ωB97M-V_levels_eV": {"highest filled": -10.201, "lowest empty": -0.025}, "ωB97M-V_dipole_D": 5.07, "ωB97M-V_SMD_solvation_energy_kJ_per_mol": -55.7, "B3LYP-D4_zero_point_energy_kJ_per_mol": 309.1, "symmetry_number": 1, "searched": {"relaxations by the learned potential": 440, "constitutions ranked by DFT": 4, "forms that DFT began to relax": 10}, "other_forms": [{"form": "C₇H₅NO₄", "spin": "singlet", "the_ligands'_movable_protons_are_on": {"ring N": 1, "carboxyl O": 1}, "free_energy_above_it_with_no_outer_waters_kJ_per_mol": {"ωB97M-V": 14.4, "PBE0-D3(BJ)": 11.4, "r²SCAN-D4": 8.9, "LC-ωPBE-D3(BJ)": 10.7}}], "forms_compared_with_outer_waters": {"about": "Each is from its own search, and as DFT left it. Their free energies are by ωB97M-V and the learned potential's vibrations, and are unsure by about 10 kJ/mol. ", "forms": [{"form": "C₇H₅NO₄", "spin": "singlet", "the_ligands'_movable_protons_are_on": {"carboxyl O": 2}, "free_energy_kJ_per_mol": 0}, {"form": "C₇H₅NO₄", "spin": "singlet", "the_ligands'_movable_protons_are_on": {"ring N": 1, "carboxyl O": 1}, "free_energy_kJ_per_mol": 3}]}, "its_clusters_with_outer_waters": [{"hydrogen_bonds_given_to_the_outer_waters": 2, "hydrogen_bonds_taken_from_them": 2, "ωB97M-V_charge_on_them_e": 0.13, "ωB97M-V_chemical_potential_less_that_with_no_outer_waters_kJ_per_mol": 10.1}, {"hydrogen_bonds_given_to_the_outer_waters": 2, "hydrogen_bonds_taken_from_them": 4, "ωB97M-V_charge_on_them_e": 0.05, "ωB97M-V_chemical_potential_less_that_with_no_outer_waters_kJ_per_mol": 12.8}, {"hydrogen_bonds_given_to_the_outer_waters": 2, "hydrogen_bonds_taken_from_them": 5, "ωB97M-V_charge_on_them_e": 0.07, "ωB97M-V_chemical_potential_less_that_with_no_outer_waters_kJ_per_mol": 7.5}]}, {"species": "[Zr(C₇H₃NO₄)(OH)₂(H₂O)₂]", "spin": "singlet", "coordination_number": 7, "shape": "pentagonal bipyramidal", "opposite_each_other": ["H₂O and OH", "H₂O and carboxyl O of C₇H₃NO₄"], "bonds_to_the_centre": [{"donor": "carboxyl O of C₇H₃NO₄", "B3LYP-D4_lengths_Å": [2.199, 2.219], "ωB97M-V_bond_orders": [0.46, 0.43]}, {"donor": "ring N of C₇H₃NO₄", "B3LYP-D4_lengths_Å": [2.337], "ωB97M-V_bond_orders": [0.36]}, {"donor": "OH", "B3LYP-D4_lengths_Å": [1.976, 2.033], "ωB97M-V_bond_orders": [0.93, 0.8]}, {"donor": "H₂O", "B3LYP-D4_lengths_Å": [2.305, 2.337], "ωB97M-V_bond_orders": [0.33, 0.28]}], "ωB97M-V_charges_e": {"Zr": 1.71, "C₇H₃NO₄": -1.17, "H₂O, on average": 0.18, "OH, on average": -0.45}, "most_positive_proton": {"on": "O", "ωB97M-V_charge_e": 0.442, "B3LYP-D4_bond_length_Å": 0.971}, "ωB97M-V_levels_eV": {"highest filled": -10.209, "lowest empty": -0.169}, "ωB97M-V_dipole_D": 8.26, "ωB97M-V_SMD_solvation_energy_kJ_per_mol": -177.2, "B3LYP-D4_zero_point_energy_kJ_per_mol": 443.2, "symmetry_number": 0.5, "searched": {"relaxations by the learned potential": 264, "constitutions ranked by DFT": 32, "forms that DFT began to relax": 9}, "other_forms": [{"form": "[Zr(C₇H₃NO₄)(OH)₂(H₂O)₃]", "spin": "singlet", "shape": "dodecahedral", "donors": {"ring N of C₇H₃NO₄": 1, "carboxyl O of C₇H₃NO₄": 2, "OH": 2, "H₂O": 3}, "free_energy_above_it_with_no_outer_waters_kJ_per_mol": {"ωB97M-V": 19.3, "PBE0-D3(BJ)": 26.6, "r²SCAN-D4": 18.7, "LC-ωPBE-D3(BJ)": 26.0}}], "B3LYP-D4_harmonic_wavenumbers_cm⁻¹": "46 51 74 80 98 114 131 144 155 159 171 184 191 201 205 217 228 237 245 252 265 291 301 311 325 336 398 434 447 489 492 521 537 558 587 601 601 682 701 747 781 820 835 881 942 973 1050 1051 1090 1152 1211 1216 1317 1386 1397 1462 1508 1536 1566 1637 1652 1672 1684 3213 3231 3233 3745 3748 3818 3829 3830 3834", "B3LYP-D4_atoms_Å": "Zr 0.000 0.000 0.000; N -2.068 1.045 0.306; C -2.232 1.891 1.328; C -1.003 2.023 2.197; O -0.013 1.294 1.803; O -0.993 2.767 3.179; C -3.440 2.557 1.528; C -4.486 2.317 0.631; C -4.300 1.424 -0.429; C -3.059 0.801 -0.556; C -2.677 -0.191 -1.629; O -3.474 -0.526 -2.506; O -1.467 -0.627 -1.514; H -3.552 3.245 2.366; H -5.445 2.822 0.759; H -5.094 1.210 -1.145; O 1.981 -0.238 1.154; O 0.880 -1.692 -0.704; O 0.681 1.463 -1.140; O -1.080 -1.452 1.479; H 2.411 -1.109 1.133; H 2.032 0.091 2.066; H 0.401 -2.190 -1.382; H 0.987 1.485 -2.057; H -0.702 -2.335 1.619; H -1.378 -1.138 2.348", "forms_compared_with_outer_waters": {"about": "Each is from its own search, and as DFT left it. Their free energies are by ωB97M-V and the learned potential's vibrations, and are unsure by about 10 kJ/mol. ", "forms": [{"form": "[Zr(C₇H₃NO₄)(OH)₂(H₂O)₂]", "spin": "singlet", "shape": "pentagonal bipyramidal", "donors": {"ring N of C₇H₃NO₄": 1, "carboxyl O of C₇H₃NO₄": 2, "H₂O": 2, "OH": 2}, "free_energy_kJ_per_mol": 0}, {"form": "[Zr(C₇H₃NO₄)(OH)₂(H₂O)₃]", "spin": "singlet", "shape": "dodecahedral", "donors": {"ring N of C₇H₃NO₄": 1, "carboxyl O of C₇H₃NO₄": 2, "OH": 2, "H₂O": 3}, "free_energy_kJ_per_mol": 3}]}, "its_clusters_with_outer_waters": [{"hydrogen_bonds_given_to_the_outer_waters": 6, "hydrogen_bonds_taken_from_them": 5, "ωB97M-V_charge_on_them_e": 0.11, "B3LYP-D4_bonds_to_the_centre_Å": {"carboxyl O of C₇H₃NO₄": [2.223, 2.228], "ring N of C₇H₃NO₄": [2.35], "OH": [1.961, 2.079], "H₂O": [2.271, 2.295]}, "ωB97M-V_chemical_potential_less_that_with_no_outer_waters_kJ_per_mol": -15.0}], "the_first_cluster's_B3LYP-D4_atoms_Å": "Zr 0.000 0.000 0.000; N -2.087 1.022 -0.348; C -2.500 1.979 0.489; C -1.527 2.241 1.610; O -0.480 1.503 1.573; O -1.763 3.103 2.470; C -3.719 2.629 0.307; C -4.514 2.254 -0.781; C -4.075 1.244 -1.642; C -2.841 0.646 -1.384; C -2.230 -0.471 -2.191; O -2.802 -0.942 -3.174; O -1.085 -0.865 -1.737; H -4.033 3.407 1.004; H -5.474 2.743 -0.954; H -4.671 0.919 -2.495; O 1.519 -0.214 1.707; O 1.195 -1.616 -0.534; O 0.984 1.365 -1.006; O -1.270 -1.409 1.248; H 1.785 -1.152 1.873; H 1.307 0.174 2.600; H 0.723 -2.321 -1.011; H 1.842 1.373 -1.486; H -1.072 -2.379 1.136; H -1.343 -1.227 2.228; O -1.426 -0.804 3.841; H -1.453 -1.571 4.432; H -0.581 -0.338 4.055; O 1.990 -2.907 1.624; H 1.825 -2.540 0.713; H 2.901 -3.272 1.616; O 4.076 0.613 0.646; H 3.192 0.401 1.009; H 3.904 0.917 -0.269; O 1.975 -3.709 -3.451; H 2.552 -3.030 -3.023; H 2.445 -4.549 -3.334; O 0.127 3.170 4.455; H 0.813 3.803 4.194; H -0.544 3.201 3.726; O 3.308 -1.636 -2.170; H 2.532 -1.570 -1.547; H 4.068 -1.816 -1.564; O -0.568 -3.994 0.843; H -0.469 -3.971 -0.136; H 0.342 -3.876 1.184; O 3.487 1.085 -2.092; H 3.931 1.535 -2.825; H 3.494 0.116 -2.302; O -0.377 -3.627 -1.968; H -0.770 -2.753 -2.162; H 0.418 -3.701 -2.549; O 0.914 0.604 4.190; H 1.543 0.367 4.888; H 0.688 1.565 4.329; O 5.267 -1.774 -0.219; H 4.881 -0.964 0.189; H 5.079 -2.498 0.415; O 4.629 -3.870 1.567; H 5.094 -3.857 2.419; H 4.763 -4.767 1.223"}], "run_times": ["a search by a learned potential (OrbMol-v2, with a cheap continuum), with single points by B3LYP-D4 in C-PCM water in PySCF, 2 runs (3 to 21 atoms): 18 to 189 s each on 8 vCPUs (AMD EPYC).", "relaxation of the likeliest forms by B3LYP-D4 in C-PCM water, in PySCF, 3 runs (17 to 18 atoms): 269 to 296 s each on 8 vCPUs (AMD EPYC, Intel Xeon).", "a search by a learned potential (OrbMol-v2, with a cheap continuum), with single points and forces by B3LYP-D4 in C-PCM water in PySCF (21 atoms): 198 s on 8 vCPUs (Intel Xeon).", "relaxation of the likeliest forms by B3LYP-D4 in C-PCM water, in PySCF (3 atoms): 17 s on 4 vCPUs (AMD EPYC).", "vibrations by B3LYP-D4 in C-PCM water, in PySCF, 2 runs (3 to 12 atoms): 5 to 289 s each on 4 vCPUs (AMD EPYC).", "def2-TZVPD single points in PySCF, in four functionals in SMD water, and in ωB97M-V also in C-PCM and a vacuum, 9 runs (3 to 18 atoms): 11 to 463 s each on 4 vCPUs (AMD EPYC).", "vibrations by B3LYP-D4 in C-PCM water, in PySCF, 6 runs (15 to 29 atoms): 154 to 1,587 s each on 16 vCPUs (AMD EPYC, Intel Xeon).", "a search for forms with more bound waters by a learned potential (OrbMol-v2, with a cheap continuum), with single points by B3LYP-D4 in C-PCM water in PySCF (21 atoms): 81 s on 8 vCPUs (Intel Xeon).", "a search of outer waters by a learned potential (OrbMol-v2, with a cheap continuum), 11 runs (51 to 65 atoms): 668 to 1,713 s each on 32 vCPUs (AMD EPYC, Intel Xeon).", "relaxation with outer waters by B3LYP-D4 in C-PCM water, in PySCF, 12 runs (51 to 53 atoms): 573 to 1,819 s each on 16 vCPUs (AMD EPYC, Intel Xeon).", "a search of outer waters by a learned potential (OrbMol-v2, with a cheap continuum), with a closed-shell stand-in for the centre, 5 runs (51 to 65 atoms): 748 to 1,723 s each on 32 vCPUs (AMD EPYC, Intel Xeon).", "vibrations with outer waters by B3LYP-D4 in C-PCM water, in PySCF, 16 runs (51 to 62 atoms): 1,407 to 3,627 s each on 32 vCPUs (AMD EPYC, Intel Xeon).", "def2-TZVPD single points in PySCF, in three functionals in SMD water, 3 runs (51 atoms): 867 to 1,027 s each on 16 vCPUs (AMD EPYC, Intel Xeon).", "a search by a learned potential (OrbMol-v2, with a cheap continuum), with single points by B3LYP-D4 in C-PCM water in PySCF, 2 runs (17 atoms): 236 to 262 s each on 16 vCPUs (AMD EPYC).", "def2-TZVPD single points in PySCF, in three functionals in SMD water, 7 runs (53 to 62 atoms): 711 to 1,449 s each on 32 vCPUs (AMD EPYC, Intel Xeon).", "a search by a learned potential (OrbMol-v2, with a cheap continuum), with single points and forces by B3LYP-D4 in C-PCM water in PySCF (35 atoms): 1,601 s on 16 vCPUs (AMD EPYC).", "relaxation of the likeliest forms by B3LYP-D4 in C-PCM water, in PySCF (29 atoms): 895 s on 16 vCPUs (Intel Xeon).", "def2-TZVPD single points in PySCF, in four functionals in SMD water, and in ωB97M-V also in C-PCM and a vacuum, 4 runs (23 to 29 atoms): 784 to 1,709 s each on 8 vCPUs (AMD EPYC, Intel Xeon).", "relaxation with outer waters by B3LYP-D4 in C-PCM water, in PySCF, 4 runs (62 to 65 atoms): 1,085 to 1,263 s each on 32 vCPUs (AMD EPYC).", "def2-TZVPD single points in PySCF, in three functionals in SMD water (65 atoms): 1,271 s on 60 vCPUs (Intel Xeon)."]}